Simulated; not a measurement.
{"formula": "Sr5Ge2N6", "space_group": "C2/c", "property": "point defect", "of": {"defect": "S on N's site", "site": ["N", "8f", 0.2169, 0.0744, 0.4364]}, "method": {"name": "r²SCAN supercell at one k-point, searched from several starting structures in PBEsol, relaxed in VASP, given its energies by single points in our DFT code, corrected for its size, and set against HSE06's band edges", "program": "VASP 6.6.1 for the supercells' structures, with our DFT code for their energies, our DFT code for the band edges and the permittivity, and pydefect 0.10.1 for the correction", "known_error": "Twenty donors' levels were 0.15 eV from measured ones on average, but the seven deeper than 0.1 eV were 0.4 off and the worst 1.4; formation energies were 0.5 eV off for Schottky and Frenkel pairs, nearly all in halides, and a like calculation of neutral oxygen vacancies was 0.8 eV off. All those tests but the oxygen vacancies' had VASP's energies for the supercells, and not our DFT code's. The cells weren't relaxed again in our DFT code, which would usually change the energies only slightly."}, "notes": ["The remaining notes are on the crystal's structure and ground state.", "The gap in r²SCAN is typically 20 to 30% too narrow, by our tests."], "caution": "Some of these results are doubtful; see the notes after them.", "values": {"host_band_gap_eV": 2.51, "stable_charges": [1, -1], "transition_levels": [{"charges": "+1/-1", "above_valence_band_eV": 2.08, "below_conduction_band_eV": 0.43}], "formation_energy_with_fermi_level_at_valence_band_top_eV": {"+1": 0.42, "-1": 4.58}, "formation_energy_with_fermi_level_in_mid_gap_eV": 1.68, "growth_for_these_energies": {"chemical_potentials_from_elements_at_0_K_eV": {"S": -4.17, "N": -0.76}, "in_equilibrium_with": ["solid Sr₂GeN₂ from the Materials Project", "solid SrS from the Materials Project", "solid Sr₃GeN₃ from OQMD"]}}, "structure": {"cell": {"a": 10.381, "b": 6.556, "c": 13.561, "beta": 100.17}, "sites": [["Sr", "4e", 0, 0.1215, 0.25], ["Sr", "8f", 0.0581, 0.2344, 0.9968], ["Sr", "8f", 0.1553, 0.4122, 0.7155], ["Ge", "8f", 0.223, 0.3746, 0.4239], ["N", "8f", 0.0564, 0.4613, 0.373], ["N", "8f", 0.1484, 0.0435, 0.6483], ["N", "8f", 0.2169, 0.0744, 0.4364]], "relaxed_in": "r²SCAN", "starting_structure": "a calculated one from the Materials Project"}, "ground_state": {"method": "r²SCAN", "program": "our DFT code", "energy_above_hull_meV_per_atom": 0, "magnetic_order": "none"}, "notes_on_the_results": {"notes": ["Charges from +1 to −1 were calculated, in a supercell of 78 atoms whose images lie 10.4 Å apart. There, at one mean-value k-point, away from Γ, VASP relaxed 14 defect structures with PBEsol, and then, with r²SCAN, the best at each charge that the defect held. A relaxation stops, often at its first step in the second functional, once it is predicted to gain under 4 meV more in the first or 8 meV in the second, and that gain is counted. One that runs out of steps may have up to 50 meV left. The size correction (after Kumagai and Oba) uses a static permittivity of 17 to 37 by axis. Of three sites it is on the one that is lowest at a charge of +1, by 0.43 and 0.52 eV in PBEsol. Its other charges were started only there, and on another site its levels may differ.", "Aligned by the mean electrostatic potential, HSE06's valence-band top lies 0.54 eV below r²SCAN's, and its conduction-band bottom 0.09 eV above r²SCAN's, whose gap is 1.87 eV with the supercell's settings. Unless it is said below, a deep level stays put while those edges move, so its depth changes by that edge's shift.", "The formation energies and levels are from single points in our DFT code with r²SCAN, at the same k-point, on the structures that VASP relaxed: the perfect cell's and the defect's at charges of +1, 0 and −1, and also as the trapped electron distorts it. The elements' energies are our DFT code's too, as the chemical potentials are. The structures, the spins and the orbitals that decide which states count are VASP's. So are r²SCAN's own gap and band edges above.", "The level (+1/−1) takes more than one electron at once (negative U), and there the charge 0 lies 0.42 eV higher by a hydrogen-like estimate.", "At a charge of +1, it has 2 Ge at 2.41 to 2.62 Å and 4 Sr at 2.84 to 3.09 Å, where N had 2 Ge at 1.92 to 1.98 Å and 3 Sr at 2.64 to 3.09 Å, and lies 0.5 Å off the site. At a charge of −1, it has 1 Ge at 2.53 Å and 5 Sr at 2.76 to 2.99 Å, where N had 2 Ge at 1.92 to 1.98 Å and 3 Sr at 2.64 to 3.09 Å (of which 1 Ge is now 3.44 Å away), and lies 1.3 Å off the site, and one N atom has moved 0.9 Å away from the defect's site.", "By these energies the crystal can't form from N₂ at 1000 K and 1 bar (−1.03 eV for N), so the growth that needs the least of that gas is taken, whether or not it is the best.", "The supercell's shape and volume were held, and the strain around this S reaches its images, so the formation energies may be too high or too low.", "Only the nearest neighbours are listed, so longer bonds may be left out. HSE06 often makes so wide a gap too narrow, by a few tenths of an eV or, in the widest, by over 2 eV, so levels may lie further from one edge or both than is given, and one just inside the true gap may be missed. The edges' error also passes into the formation energies of charged states, and of those with a shallow or localised carrier."]}, "run_times": {"this_property": ["Our DFT code, r²SCAN single point, 6 runs: from 15 s (78 atoms, 1 k-point) to 67 s (78 atoms, 1 k-point, spin-polarised) on 4 vCPUs, summing to 3.5 min.", "Our DFT code, HSE06 single point with band energies (26 atoms, 30 k-points, bands at 3 k-points): 4.0 min on 16 vCPUs (AMD EPYC).", "Our DFT code, r²SCAN single point with band energies (26 atoms, 50 k-points, bands at 4 k-points): 26 s on 16 vCPUs (Intel Xeon).", "Our DFT code, r²SCAN single point with band energies (26 atoms, 50 k-points, bands at 13 k-points): 66 s on 4 vCPUs (Intel Xeon).", "Our DFT code, r²SCAN DFPT Γ-point phonons, permittivity and Born charges with their ground state (26 atoms, 32 k-points, further k-points of its own for the field's response): 2.4 min on 16 vCPUs (AMD EPYC).", "Our DFT code, r²SCAN DFPT Γ-point phonons with their ground state (26 atoms, 147 k-points): 4.1 min on 16 vCPUs (AMD EPYC).", "pydefect, finite-size charge corrections, 18 runs: 3 to 4 s each on 4 vCPUs, summing to 58 s.", "Its runs, timed or not, include those on the perfect crystal, and any on an element, but not those behind its hull of competing phases."]}}